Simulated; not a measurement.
{"material": "amorphous BTaO₄ on monolayer WS₂", "family": "amorphous insulators on monolayer channels", "design": {"channel": "WS2", "host": "Ta", "guest": "B", "share": 0.5, "nitrogen": 0}, "what": "one cell of amorphous BTaO₄", "formula": "Ta18B18O72", "method": "Quenched from the melt with the learned potential PET-MAD, which also gave the vibrations, and relaxed with its cell in r²SCAN (our DFT code). The gap with vibrations is from one snapshot, so its difference from the gap at rest is noisy. A gap is at Γ. It passes over one filled level for every 20 anions, and up to as many empty ones that are spread over fewer than ten atoms. The optical permittivity is from r²SCAN in VASP.", "check_against_measurements": {"summary": "This method failed its check, against 20 barriers for holes by photoemission on MoS₂ and WS₂ of one or more layers. A change of insulator was 1.31 eV off (root mean square), where 0.5 was allowed and predicting no change gives 1.28. The values were 1.0 eV off, and the worst, one each of TiO₂ and ZnO, 2.5 eV. Three changes of channel on silica were 0.95 eV off, against 0.57. Six conduction edges by internal photoemission were from 0.4 eV too low to 1.4 eV too high. These figures are from before hydrogen was tethered to the anions in the melt. The channel's gap, which the barrier for electrons subtracts, is unchecked, as are the density, the permittivity and the bonds.", "properties": {}}, "caveats": ["By our own rule, a cell is partly crystallised if its cations' strongest Bragg peak is over half a perfect crystal's. Glassy ones have 0.15 to 0.4 of it, and some lie between.", "The hybrid's gaps of these glasses can miss those of real films by about 2 eV either way. Silica's is 9.9 eV against a measured 8.9 (Afanas'ev and Stesmans, 2000)."], "quench_ps": 13.8, "partly_crystallised": false, "density_g_cm3": 5.113, "optical_permittivity_zz": 3.269, "gap_ev": {"r2scan": 4.072, "hse06": 5.196, "dielectric_dependent_pbe0": 6.506, "dielectric_dependent_pbe0_with_vibrations": 6.381}, "cations": {"B": {"anions_around": 3.167, "median_bond_angstrom": 1.374}, "Ta": {"anions_around": 5.833, "median_bond_angstrom": 1.965}}, "largest_force_left_ev_angstrom": 0.034, "structure_from_learned_potential": {"lattice_angstrom": [[11.452, 0.0, 0.0], [0.0, 11.452, 0.0], [0.0, 0.0, 11.452]], "sites_fractional": [["O", 0.4297, 0.1999, 0.8464], ["B", 0.2701, 0.4687, 0.4989], ["O", 0.8958, 0.9148, 0.3785], ["O", 0.234, 0.218, 0.784], ["Ta", 0.4263, 0.6908, 0.947], ["B", 0.6025, 0.4872, 0.9049], ["O", 0.4026, 0.6838, 0.3637], ["O", 0.7837, 0.7249, 0.9825], ["B", 0.4333, 0.9799, 0.3276], ["O", 0.6708, 0.637, 0.6657], ["O", 0.2422, 0.309, 0.1313], ["O", 0.4064, 0.1922, 0.5569], ["Ta", 0.6007, 0.2297, 0.2405], ["O", 0.5979, 0.7334, 0.8808], ["O", 0.7276, 0.0816, 0.7768], ["O", 0.885, 0.9244, 0.7233], ["B", 0.4128, 0.4154, 0.6451], ["B", 0.0989, 0.8282, 0.4478], ["O", 0.7734, 0.0122, 0.9652], ["O", 0.3224, 0.1063, 0.0046], ["O", 0.1302, 0.0573, 0.1718], ["O", 0.2307, 0.5416, 0.4163], ["O", 0.6303, 0.5284, 0.2893], ["O", 0.6658, 0.9646, 0.4752], ["O", 0.6692, 0.1142, 0.1475], ["B", 0.5048, 0.9295, 0.9938], ["Ta", 0.5453, 0.7439, 0.6924], ["O", 0.0787, 0.779, 0.8641], ["O", 0.8538, 0.4859, 0.5853], ["O", 0.1159, 0.3944, 0.2818], ["O", 0.1263, 0.9898, 0.7445], ["O", 0.2703, 0.6573, 0.973], ["O", 0.6963, 0.5583, 0.9], ["Ta", 0.7525, 0.8309, 0.389], ["Ta", 0.1034, 0.6952, 0.0124], ["Ta", 0.0054, 0.0118, 0.2883], ["O", 0.9446, 0.6998, 0.6749], ["O", 0.1195, 0.9205, 0.3737], ["O", 0.0065, 0.4375, 0.4507], ["O", 0.1358, 0.1548, 0.5466], ["Ta", 0.0243, 0.8466, 0.72], ["O", 0.7113, 0.3523, 0.2215], ["B", 0.7353, 0.0986, 0.8927], ["O", 0.7276, 0.2815, 0.5696], ["O", 0.2176, 0.225, 0.3129], ["O", 0.3704, 0.0232, 0.665], ["O", 0.7629, 0.5362, 0.134], ["O", 0.5177, 0.0646, 0.3421], ["Ta", 0.8687, 0.669, 0.1238], ["B", 0.7064, 0.4717, 0.2151], ["O", 0.5295, 0.3162, 0.3767], ["Ta", 0.5685, 0.2589, 0.5229], ["Ta", 0.1035, 0.5823, 0.3119], ["B", 0.3394, 0.2897, 0.8247], ["O", 0.6224, 0.3768, 0.8622], ["O", 0.8104, 0.6698, 0.4252], ["Ta", 0.735, 0.9829, 0.6441], ["Ta", 0.4081, 0.3697, 0.0706], ["O", 0.6832, 0.1579, 0.379], ["B", 0.4759, 0.7761, 0.4177], ["O", 0.4328, 0.2313, 0.1813], ["O", 0.4127, 0.692, 0.7767], ["Ta", 0.8163, 0.6502, 0.5873], ["Ta", 0.0916, 0.2793, 0.4385], ["O", 0.3533, 0.0057, 0.2408], ["O", 0.9491, 0.5912, 0.2492], ["O", 0.0935, 0.8458, 0.5671], ["Ta", 0.2203, 0.1006, 0.6767], ["B", 0.8272, 0.2192, 0.5648], ["O", 0.3234, 0.3521, 0.9354], ["O", 0.5072, 0.0378, 0.9414], ["B", 0.924, 0.4115, 0.5307], ["O", 0.4147, 0.8555, 0.9665], ["O", 0.0823, 0.7192, 0.4031], ["O", 0.897, 0.0036, 0.1664], ["Ta", 0.7387, 0.9623, 0.1203], ["B", 0.451, 0.0969, 0.6145], ["O", 0.689, 0.9618, 0.2868], ["B", 0.6341, 0.2932, 0.9447], ["B", 0.6403, 0.0393, 0.3756], ["B", 0.1944, 0.3192, 0.2396], ["O", 0.5267, 0.3837, 0.6187], ["O", 0.7736, 0.8222, 0.5666], ["O", 0.4248, 0.8875, 0.3961], ["O", 0.9899, 0.5864, 0.0063], ["B", 0.6946, 0.6765, 0.9226], ["O", 0.3578, 0.3764, 0.7389], ["O", 0.4964, 0.6933, 0.1084], ["Ta", 0.2769, 0.1245, 0.1621], ["O", 0.4956, 0.5173, 0.956], ["O", 0.4901, 0.7558, 0.5428], ["O", 0.9308, 0.2885, 0.5512], ["O", 0.5716, 0.0986, 0.6107], ["B", 0.418, 0.1145, 0.9271], ["O", 0.2152, 0.3613, 0.5105], ["O", 0.7848, 0.7915, 0.2059], ["O", 0.8337, 0.103, 0.5714], ["O", 0.7102, 0.2058, 0.9389], ["O", 0.363, 0.4937, 0.5682], ["O", 0.4094, 0.49, 0.1834], ["O", 0.6058, 0.8925, 0.7119], ["Ta", 0.4994, 0.6211, 0.2513], ["O", 0.1689, 0.6328, 0.1756], ["O", 0.0056, 0.7852, 0.1059], ["O", 0.5903, 0.7556, 0.3545], ["O", 0.5675, 0.3109, 0.0474], ["O", 0.9966, 0.1616, 0.3524], ["O", 0.591, 0.8996, 0.0681]]}, "structure_after_r2scan": {"lattice_angstrom": [[11.328, -0.232, -0.104], [-0.232, 11.598, 0.226], [-0.104, 0.226, 11.39]], "sites_fractional": [["O", 0.4272, 0.1981, 0.848], ["B", 0.2598, 0.4881, 0.52], ["O", 0.8956, 0.9216, 0.385], ["O", 0.2302, 0.2167, 0.784], ["Ta", 0.4282, 0.6833, 0.9428], ["B", 0.6059, 0.4842, 0.9013], ["O", 0.4031, 0.6698, 0.3541], ["O", 0.7886, 0.7261, 0.9786], ["B", 0.4338, 0.9784, 0.3274], ["O", 0.6605, 0.6234, 0.6653], ["O", 0.2479, 0.3172, 0.1368], ["O", 0.3887, 0.1897, 0.5793], ["Ta", 0.6115, 0.2227, 0.2398], ["O", 0.6004, 0.7251, 0.8759], ["O", 0.7254, 0.0745, 0.7697], ["O", 0.8855, 0.9166, 0.7199], ["B", 0.4106, 0.4247, 0.6515], ["B", 0.0999, 0.839, 0.4451], ["O", 0.7776, 0.0197, 0.9634], ["O", 0.3232, 0.1055, 0.0131], ["O", 0.1247, 0.0758, 0.1769], ["O", 0.2105, 0.5683, 0.4498], ["O", 0.6341, 0.5201, 0.3034], ["O", 0.673, 0.9625, 0.4747], ["O", 0.6635, 0.1112, 0.1369], ["B", 0.501, 0.9224, 0.9875], ["Ta", 0.5449, 0.7372, 0.6852], ["O", 0.0884, 0.7746, 0.8602], ["O", 0.8535, 0.4835, 0.5797], ["O", 0.1382, 0.412, 0.289], ["O", 0.1219, 0.9911, 0.7348], ["O", 0.272, 0.6411, 0.9725], ["O", 0.702, 0.5565, 0.9029], ["Ta", 0.7548, 0.8299, 0.3918], ["Ta", 0.1084, 0.69, 0.015], ["Ta", 0.0037, 0.0299, 0.2948], ["O", 0.9358, 0.6966, 0.6821], ["O", 0.1199, 0.9429, 0.385], ["O", 0.0018, 0.4419, 0.44], ["O", 0.133, 0.1643, 0.5451], ["Ta", 0.0286, 0.843, 0.7182], ["O", 0.7137, 0.3555, 0.2239], ["B", 0.7331, 0.0986, 0.8844], ["O", 0.7216, 0.2714, 0.5675], ["O", 0.2225, 0.2376, 0.3232], ["O", 0.361, 0.0085, 0.6669], ["O", 0.7558, 0.5464, 0.1401], ["O", 0.5238, 0.06, 0.3443], ["Ta", 0.87, 0.6781, 0.1251], ["B", 0.7064, 0.4739, 0.2226], ["O", 0.5366, 0.2933, 0.3825], ["Ta", 0.5567, 0.2601, 0.5384], ["Ta", 0.1025, 0.595, 0.3186], ["B", 0.3367, 0.286, 0.8279], ["O", 0.6226, 0.3796, 0.8535], ["O", 0.817, 0.6741, 0.4281], ["Ta", 0.7405, 0.9743, 0.6437], ["Ta", 0.4179, 0.3712, 0.0669], ["O", 0.7059, 0.1454, 0.3582], ["B", 0.4757, 0.7652, 0.4079], ["O", 0.4391, 0.2325, 0.1832], ["O", 0.4105, 0.6865, 0.7714], ["Ta", 0.8105, 0.6426, 0.5908], ["Ta", 0.0943, 0.2912, 0.4378], ["O", 0.3434, 0.0183, 0.2556], ["O", 0.9486, 0.5941, 0.2524], ["O", 0.0952, 0.835, 0.5667], ["Ta", 0.2227, 0.107, 0.6729], ["B", 0.8255, 0.2171, 0.5626], ["O", 0.3213, 0.3403, 0.9398], ["O", 0.4978, 0.0316, 0.9378], ["B", 0.9208, 0.4133, 0.5235], ["O", 0.4124, 0.8437, 0.959], ["O", 0.0823, 0.7405, 0.3847], ["O", 0.8952, 0.0132, 0.171], ["Ta", 0.7366, 0.9667, 0.1183], ["B", 0.4406, 0.0872, 0.6197], ["O", 0.6834, 0.9527, 0.2834], ["B", 0.6323, 0.2913, 0.9345], ["B", 0.6483, 0.0337, 0.3705], ["B", 0.2072, 0.3321, 0.2465], ["O", 0.5196, 0.3924, 0.6131], ["O", 0.7616, 0.8105, 0.5696], ["O", 0.4263, 0.8729, 0.3745], ["O", 0.9888, 0.5855, 0.012], ["B", 0.6984, 0.6728, 0.9207], ["O", 0.3607, 0.3781, 0.7463], ["O", 0.5065, 0.6831, 0.1017], ["Ta", 0.2778, 0.1364, 0.1667], ["O", 0.4986, 0.5084, 0.9535], ["O", 0.4869, 0.7507, 0.5343], ["O", 0.927, 0.292, 0.547], ["O", 0.5598, 0.0937, 0.6033], ["B", 0.4141, 0.1117, 0.9307], ["O", 0.2118, 0.3759, 0.5234], ["O", 0.7907, 0.7953, 0.2049], ["O", 0.8359, 0.1032, 0.5716], ["O", 0.7022, 0.2035, 0.9215], ["O", 0.3595, 0.5112, 0.5845], ["O", 0.4192, 0.4829, 0.1837], ["O", 0.6033, 0.8871, 0.7078], ["Ta", 0.5089, 0.6152, 0.2506], ["O", 0.1745, 0.6395, 0.1797], ["O", 0.0116, 0.7859, 0.0978], ["O", 0.5935, 0.7467, 0.3521], ["O", 0.5735, 0.3066, 0.0406], ["O", 0.993, 0.1779, 0.35], ["O", 0.5914, 0.8949, 0.0604]]}, "run_times": ["r²SCAN and HSE06 on the channel in our DFT code, 2 runs (3 to 12 atoms): 22 to 28 s each on 16 vCPUs (AMD EPYC, Intel Xeon).", "melt, quench and vibrations of the glass with PET-MAD, 6 runs (108 atoms): 2,777 to 2,928 s each on 4 vCPUs (AMD EPYC).", "r²SCAN relaxation of the glass in our DFT code, 6 runs (108 atoms): 196 to 463 s each on 16 vCPUs (AMD EPYC).", "levels of the glass in our DFT code, once with HSE06 and twice with dielectric-dependent PBE0, 6 runs (108 atoms): 207 to 938 s each on 16 vCPUs (AMD EPYC).", "melt and quench of the film with PET-MAD, 16 runs (132 atoms): 1,993 to 2,353 s each on 4 vCPUs (AMD EPYC).", "relaxation of the sheet on the film with PET-MAD and D3, 16 runs (168 atoms): 502 to 789 s each on 4 vCPUs (AMD EPYC).", "r²SCAN+rVV10 relaxation of the stack in our DFT code, 16 runs (168 atoms): 70 to 147 s each on 16 vCPUs (AMD EPYC, Intel Xeon)."]}